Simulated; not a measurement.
{"formula": "CsRbGeBr4", "space_group": "I4mm", "property": "electric field gradients and quadrupole couplings", "method": {"name": "r²SCAN+rVV10", "program": "dft", "known_error": "In our tests on 74 crystals, 83 quadrupole couplings of various elements lay typically 10% from the measured ones, and within 25% four times in five, though small ones can be far off."}, "notes": ["The gradients are for atoms at rest. Vzz is the tensor's principal value of largest size. A coupling is the size of eQVzz/h, for the isotope's tabulated quadrupole moment Q (Stone, IAEA, INDC(NDS)-0833, 2021). A site's number counts its element's sites in the structure's order.", "The remaining notes are on the crystal's structure and ground state.", "The gap of a halide in r²SCAN+rVV10 is typically 25 to 35% too narrow, by our tests."], "structure": {"cell": {"a": 5.434, "c": 17.463}, "sites": [["Cs", "2a", 0, 0, 0], ["Rb", "2a", 0, 0, 0.2811], ["Ge", "2a", 0, 0, 0.6434], ["Br", "2a", 0, 0, 0.4769], ["Br", "2a", 0, 0, 0.7992], ["Br", "4b", 0, 0.5, 0.145]], "relaxed_in": "r²SCAN+rVV10", "starting_structure": "a calculated one from the Alexandria database"}, "values": {"sites": {"Cs": {"Vzz_1e21_V_per_m2": -0.7, "asymmetry": 0.0, "isotope": "133Cs", "quadrupole_coupling_size_MHz": 0.058, "highest_NQR_line_MHz": 0.012}, "Rb": {"Vzz_1e21_V_per_m2": -1.43, "asymmetry": 0.0, "isotope": "87Rb", "quadrupole_coupling_size_MHz": 4.61, "highest_NQR_line_MHz": 2.31}, "Ge": {"Vzz_1e21_V_per_m2": 0.64, "asymmetry": 0.0, "isotope": "73Ge", "quadrupole_coupling_size_MHz": 3.04, "highest_NQR_line_MHz": 0.506}, "Br1": {"Vzz_1e21_V_per_m2": 12.2, "asymmetry": 0.0, "Vzz_axis": "along c (towards a neighbouring Ge)", "isotope": "79Br", "quadrupole_coupling_size_MHz": 90.8, "highest_NQR_line_MHz": 45.4}, "Br2": {"Vzz_1e21_V_per_m2": 16.9, "asymmetry": 0.0, "Vzz_axis": "along c (towards a neighbouring Ge)", "isotope": "79Br", "quadrupole_coupling_size_MHz": 126, "highest_NQR_line_MHz": 63.1}, "Br3": {"Vzz_1e21_V_per_m2": 29.0, "asymmetry": 0.09, "Vzz_axis": "at right angles to c (towards a neighbouring Ge)", "isotope": "79Br", "quadrupole_coupling_size_MHz": 216, "highest_NQR_line_MHz": 108}}}, "ground_state": {"method": "r²SCAN+rVV10", "program": "dft", "energy_above_hull_meV_per_atom": 25, "magnetic_order": "none"}, "notes_on_the_results": {"notes": ["By Löwdin's projections, Br1's p orbital along the axis of Vzz holds 1.76 electrons, and the two across it 1.87 each on average; Br2's p orbital along the axis of Vzz holds 1.67 electrons, and the two across it 1.92 each on average; Br3's p orbital along the axis of Vzz holds 1.57 electrons, and the two across it 1.89 each on average. These counts move charge from anions to cations, so they compare only between sites with like neighbours, and to about 0.03 electron. In our tests such counts followed large changes of a gradient, but not always those of about 10%."]}, "run_times": {"this_property": ["r²SCAN+rVV10 single point with electric field gradients (7 atoms, 147 k-points): 24 s on 4 vCPUs (Intel Xeon).", "r²SCAN+rVV10 single point (7 atoms, 147 k-points): 27 s on 4 vCPUs (Intel Xeon).", "Together these used 3.4 vCPU-minutes."]}}